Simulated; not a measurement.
{"material": "amorphous In₄₈Sn₂₀W₂₀Zn₁₂ oxide", "family": "amorphous oxide semiconductors", "design": {"base": "In", "second": "W", "second_percent": 20, "third": "Sn", "third_percent": 20, "fourth": "Zn", "fourth_percent": 12}, "nominal_atomic_percent": {"In": 16.9, "O": 64.79, "Sn": 7.04, "W": 7.04, "Zn": 4.23}, "method": "One cell of this glass, which learned potentials quenched from the melt and DFT then relaxed. One cell's values scatter about the glass's. Springs kept the hot anions from pairing. So fast a quench leaves more disorder than a real glass has, and the composition may really crystallise or unmix. VASP then calculated the cells in r²SCAN+rVV10 at one k-point, without spin. A cell counts as relaxed if no force is over 0.15 eV/Å. A learned potential proposes how the ions follow a strain or a field, and directions in which it slides are pinned. That can leave one cell's modulus a fifth too high. The moduli are Voigt's averages, an upper bound. Neighbours are counted within 1.32 times the cation's usual distance to its three nearest anions, and their means are over the cations. The mean bond length averages each kind of bond's median. The formation energy is from the elements' crystals and molecules, whose runs had their own cutoff and k-meshes, with no correction. The electrons' responses are plain r²SCAN's. The spectrum is of independent electrons on a finer mesh, with the empty bands raised by HSE06's shift. Tauc's line is fitted where α is 30,000 to 200,000 per cm, and no gap is given where it ends well below the cells' lowest transitions. The index is at 633 nm, from ε∞ in a finite field, with that spectrum's dispersion.", "check_against_measurements": {"summary": "Against measurements on dense films and bulk glasses of oxides and oxynitrides, this method's mean error, and its root-mean-square error in a change, were: density 1% low and 5% (45 cases); Young's modulus 18% low and 21% (29 cases); index 1% high and 3% (34 cases); dielectric constant κ 3% low and 37% (76 cases); Tauc gap 13% low and 23% (31 cases, and 1 with no value). Over amorphous materials of all sorts, they were 1% high and 2% for 50 bond lengths, and 1% high and 13% for 53 coordination numbers. No formation energy or thermal conductivity was compared.", "properties": {"density": {"bar": "met", "least_change_taken_as_resolved": "12%"}, "Young's modulus": {"bar": "missed, with an error in a change of 21% (23% among films), against a bar of 11% and 64% for predicting no change", "least_change_taken_as_resolved": "26%"}, "refractive index": {"bar": "missed, with an error in a change of 4.1% among films, against a bar of 3.5% and 19% for predicting no change", "least_change_taken_as_resolved": "7%"}, "dielectric constant κ": {"bar": "missed, with an error in a change of 37% (45% among films), against a bar of 15% and 90% for predicting no change", "least_change_taken_as_resolved": "57%"}, "mean bond length": {"bar": "missed, with an error in a change of 2.7% among films, against a bar of 2% and 22% for predicting no change", "least_change_taken_as_resolved": "4%"}, "mean coordination number": {"bar": "missed, with an error in a change of 13% (15% among films), against a bar of 10% and 69% for predicting no change", "least_change_taken_as_resolved": "17%"}}}, "atoms_in_the_cell": {"In": 18, "O": 66, "Sn": 7, "W": 7, "Zn": 4}, "density_g_per_cm3": 6.879, "youngs_modulus_gpa": 91.045, "mean_coordination": 5.444, "mean_bond_length_angstrom": 2.062, "formation_energy_ev_per_atom": -1.898, "bulk_modulus_gpa": 92.167, "shear_modulus_gpa": 34.09, "failures": [], "structure_from_the_learned_potential": {"cubic_cell_side_angstrom": 11.002, "positions_angstrom": {"In": [[3.367, 2.901, 3.585], [1.91, 3.54, 6.566], [7.644, 7.186, 7.863], [0.819, 0.003, 8.363], [7.783, 8.808, 5.014], [1.834, 9.102, 1.851], [7.296, 3.184, 9.434], [5.628, 2.959, 6.424], [5.095, 0.091, 8.378], [0.482, 6.715, 7.4], [9.299, 0.538, 10.73], [4.626, 8.401, 5.855], [5.875, 5.632, 4.898], [9.953, 3.051, 2.547], [3.118, 4.998, 0.352], [9.64, 9.855, 2.49], [8.517, 10.86, 7.859], [8.749, 6.173, 2.793]], "O": [[10.705, 5.076, 3.133], [10.153, 0.984, 1.584], [10.439, 4.312, 8.98], [0.548, 9.905, 3.542], [5.999, 7.819, 0.865], [5.363, 3.814, 3.976], [5.917, 9.192, 4.002], [7.017, 10.853, 9.433], [2.525, 8.995, 10.916], [1.019, 5.523, 10.943], [4.912, 4.888, 6.631], [1.019, 6.373, 5.235], [4.446, 2.703, 1.75], [8.238, 5.346, 4.802], [3.821, 7.613, 7.605], [3.922, 4.138, 9.551], [1.483, 7.194, 2.695], [8.156, 4.134, 2.376], [0.137, 8.775, 6.396], [2.705, 10.191, 8.405], [8.385, 9.785, 0.68], [8.851, 1.849, 9.218], [5.924, 2.122, 8.25], [2.701, 4.879, 2.425], [10.147, 6.819, 9.35], [1.011, 2.436, 2.56], [4.807, 10.389, 6.488], [8.615, 10.622, 4.135], [2.246, 0.274, 1.357], [3.927, 1.061, 9.862], [7.708, 7.908, 9.918], [1.975, 4.061, 4.601], [0.418, 1.003, 10.313], [2.168, 2.86, 0.194], [10.435, 3.7, 6.341], [8.056, 4.892, 10.402], [10.26, 0.75, 7.249], [3.667, 2.419, 6.035], [1.407, 7.99, 8.722], [5.379, 5.095, 0.886], [2.674, 8.895, 5.081], [1.577, 0.245, 5.972], [7.63, 3.019, 5.665], [9.448, 6.563, 0.792], [6.696, 2.488, 0.381], [2.065, 5.29, 7.664], [4.255, 6.864, 4.338], [10.238, 3.62, 0.549], [3.801, 9.036, 2.384], [6.011, 6.184, 8.867], [6.525, 7.309, 6.034], [9.615, 2.063, 4.33], [7.739, 4.464, 7.685], [9.463, 6.252, 6.886], [10.916, 9.108, 1.001], [9.022, 8.081, 3.512], [5.68, 10.744, 1.16], [6.612, 6.328, 2.999], [6.866, 1.65, 3.339], [3.678, 0.847, 3.764], [9.952, 9.947, 9.369], [4.913, 9.236, 9.505], [1.451, 2.202, 8.084], [3.549, 6.741, 10.028], [7.327, 0.554, 6.167], [8.239, 8.998, 7.024]], "Sn": [[6.611, 6.217, 10.757], [4.05, 5.705, 8.265], [6.253, 3.68, 2.13], [5.013, 1.417, 0.4], [5.184, 7.705, 2.758], [6.504, 9.458, 10.788], [9.711, 8.32, 10.598]], "W": [[3.026, 8.524, 9.309], [1.152, 1.573, 0.951], [1.354, 5.678, 3.616], [1.14, 9.685, 5.255], [8.877, 4.575, 6.302], [8.007, 1.338, 4.661], [10.329, 5.149, 10.554]], "Zn": [[4.849, 10.616, 3.008], [10.443, 2.502, 8.195], [3.568, 0.533, 5.634], [2.835, 2.594, 9.304]]}}, "structure_relaxed_by_dft": {"cubic_cell_side_angstrom": 10.992, "positions_angstrom": {"In": [[3.324, 2.903, 3.537], [1.885, 3.536, 6.567], [7.627, 7.174, 7.856], [0.82, 10.977, 8.358], [7.774, 8.794, 5.013], [1.833, 9.104, 1.847], [7.268, 3.184, 9.41], [5.609, 2.946, 6.376], [5.074, 0.105, 8.353], [0.473, 6.722, 7.425], [9.259, 0.563, 10.726], [4.611, 8.391, 5.847], [5.862, 5.627, 4.889], [9.972, 3.051, 2.559], [3.124, 4.991, 0.359], [9.629, 9.835, 2.486], [8.496, 10.862, 7.853], [8.752, 6.162, 2.793]], "O": [[10.702, 5.077, 3.143], [10.157, 1.0, 1.582], [10.429, 4.312, 8.959], [0.551, 9.914, 3.523], [5.985, 7.813, 0.86], [5.348, 3.797, 3.986], [5.923, 9.173, 3.981], [7.003, 10.871, 9.443], [2.551, 8.996, 10.911], [1.021, 5.534, 10.921], [4.914, 4.883, 6.631], [1.0, 6.38, 5.256], [4.453, 2.693, 1.734], [8.222, 5.342, 4.801], [3.816, 7.6, 7.607], [3.949, 4.125, 9.559], [1.48, 7.197, 2.689], [8.167, 4.125, 2.372], [0.086, 8.777, 6.384], [2.731, 10.199, 8.387], [8.371, 9.78, 0.691], [8.836, 1.862, 9.192], [5.914, 2.118, 8.215], [2.703, 4.877, 2.424], [10.138, 6.815, 9.332], [1.043, 2.413, 2.58], [4.809, 10.374, 6.464], [8.612, 10.601, 4.132], [2.265, 0.276, 1.338], [3.923, 1.068, 9.847], [7.709, 7.912, 9.908], [1.981, 4.077, 4.606], [0.401, 0.989, 10.309], [2.159, 2.87, 0.189], [10.431, 3.683, 6.334], [8.078, 4.878, 10.375], [10.253, 0.721, 7.218], [3.637, 2.411, 6.086], [1.389, 8.041, 8.713], [5.41, 5.072, 0.894], [2.644, 8.853, 5.106], [1.569, 0.241, 5.974], [7.64, 3.006, 5.651], [9.422, 6.558, 0.779], [6.729, 2.459, 0.384], [2.067, 5.292, 7.663], [4.231, 6.848, 4.327], [10.26, 3.614, 0.559], [3.789, 9.037, 2.404], [6.012, 6.172, 8.89], [6.504, 7.3, 6.032], [9.631, 2.04, 4.326], [7.704, 4.447, 7.665], [9.442, 6.242, 6.889], [10.909, 9.089, 0.994], [9.032, 8.064, 3.518], [5.664, 10.724, 1.158], [6.614, 6.335, 3.0], [6.872, 1.655, 3.312], [3.693, 0.874, 3.771], [9.93, 9.95, 9.363], [4.92, 9.231, 9.48], [1.433, 2.189, 8.084], [3.535, 6.738, 10.024], [7.31, 0.549, 6.149], [8.2, 8.998, 7.031]], "Sn": [[6.649, 6.206, 10.774], [4.055, 5.691, 8.266], [6.267, 3.64, 2.146], [5.029, 1.412, 0.384], [5.168, 7.695, 2.748], [6.498, 9.449, 10.776], [9.706, 8.323, 10.578]], "W": [[3.039, 8.522, 9.296], [1.148, 1.568, 0.944], [1.362, 5.69, 3.637], [1.113, 9.674, 5.249], [8.866, 4.562, 6.297], [8.01, 1.332, 4.65], [10.317, 5.141, 10.54]], "Zn": [[4.856, 10.617, 3.02], [10.426, 2.488, 8.173], [3.546, 0.537, 5.641], [2.828, 2.605, 9.284]]}}, "run_times": ["melt and quench on the learned potential PET-MAD-S 1.6 (with VASP's single points, to correct its pressure), 6 runs (97 to 102 atoms): 3,815 to 4,821 s each on 16 vCPUs (AMD EPYC).", "r²SCAN+rVV10 relaxation in VASP, 6 runs (97 to 102 atoms): 1,199 to 6,296 s each on 16 vCPUs (AMD EPYC, Intel Xeon).", "r²SCAN response to a field in VASP, 4 runs (97 to 102 atoms): 3,063 to 4,460 s each on 16 vCPUs (AMD EPYC).", "r²SCAN+rVV10 force constants in VASP, 4 runs (97 to 102 atoms): 1,578 to 2,930 s each on 16 vCPUs (AMD EPYC, Intel Xeon).", "r²SCAN+rVV10 elastic constants in VASP, 6 runs (97 to 102 atoms): 2,863 to 3,974 s each on 16 vCPUs (AMD EPYC).", "HSE06 levels in VASP, 4 runs (97 to 102 atoms): 222 to 632 s each on 16 vCPUs (AMD EPYC, Intel Xeon).", "r²SCAN optical spectrum in VASP, 4 runs (97 to 102 atoms): 1,462 to 2,751 s each on 16 vCPUs (AMD EPYC, Intel Xeon)."]}